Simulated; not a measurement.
{"formula": "SrVO3", "space_group": "I4/mcm", "property": "electric field gradients and quadrupole couplings", "method": {"name": "r²SCAN+U (U = 1 eV on V)", "program": "dft", "known_error": "In our tests on 74 crystals, none a known magnet or with a U, 83 quadrupole couplings lay typically 10% from the measured ones, but small ones can be far off, and in four salts with nearly degenerate d orbitals Fe's Mössbauer splittings were mostly 1.6 to 3 times too large."}, "notes": ["The gradients are for atoms at rest. Vzz is the tensor's principal value of largest size. A coupling is the size of eQVzz/h, for the isotope's tabulated quadrupole moment Q (Stone, IAEA, INDC(NDS)-0833, 2021). A site's number counts its element's sites in the structure's order.", "The gradients are those of the magnetic state, whose order, uneven filling of the orbitals or slight distortion can give a site a gradient or an asymmetry that the structure's symmetry forbids. Where it makes a site's atoms differ, the largest is given. An NQR line leaves out the hyperfine field of that order, which would split it.", "The remaining notes are on the crystal's structure and ground state.", "r²SCAN+U can choose the wrong magnetic order, or give one to a crystal that really has none.", "A U can give moments to a compound with one d electron that really has none, as it does the metal SrVO₃, and VO₂, whose ions really pair.", "With a U, an order of the d orbitals can distort a crystal far more than it really does."], "caution": "The crystal's structure or ground state is in some doubt; see the notes after the results.", "values": {"sites": {"Sr": {"Vzz_1e21_V_per_m2": 1.69, "asymmetry": 0.0, "isotope": "87Sr", "quadrupole_coupling_size_MHz": 12.4, "highest_NQR_line_MHz": 2.07}, "V": {"Vzz_1e21_V_per_m2": -3.05, "asymmetry": 0.77, "Vzz_axis": "along c (towards a neighbouring O)", "isotope": "51V", "quadrupole_coupling_size_MHz": 3.84, "highest_NQR_line_MHz": 0.77}, "O1": {"Vzz_1e21_V_per_m2": 5.48, "asymmetry": 0.0, "isotope": "17O", "quadrupole_coupling_size_MHz": 3.39, "highest_NQR_line_MHz": 1.02}, "O2": {"Vzz_1e21_V_per_m2": 3.18, "asymmetry": 0.57, "isotope": "17O", "quadrupole_coupling_size_MHz": 1.97, "highest_NQR_line_MHz": 0.56}}}, "structure": {"cell": {"a": 5.403, "c": 7.871}, "sites": [["Sr", "4a", 0, 0, 0.25], ["V", "4d", 0, 0.5, 0], ["O", "4b", 0, 0.5, 0.25], ["O", "8h", 0.2416, 0.7416, 0]], "relaxed_in": "r²SCAN+U (U = 1 eV on V)", "starting_structure": "a calculated one from the Open Quantum Materials Database"}, "ground_state": {"method": "r²SCAN+U", "program": "dft", "energy_above_hull_meV_per_atom": 0, "magnetic_order": "antiferromagnetic"}, "notes_on_the_results": {"notes": ["By Löwdin's projections, V's d orbitals hold 3.19 electrons, and dxy + dx²−y² − (dxz + dyz)/2 − dz² is −0.34, with z along the axis of Vzz. These counts move charge from anions to cations, so they compare only between sites with like neighbours, and to about 0.03 electron. A positive imbalance makes Vzz more positive, but uneven p orbitals, which aren't counted, often outweigh it.", "The remaining notes are on the crystal's structure and ground state.", "The crystal's relaxation began in space group R-3c with 10 atoms in the primitive cell, and didn't keep that symmetry, though it ended within 0.03 Å of some that it had lacked.", "The electrons with a U may settle in several states, and this is the lowest that a search found in this cell."]}, "run_times": {"this_property": ["r²SCAN+U single point with electric field gradients, 2 runs (20 atoms, spin-polarised): 49 s (392 k-points) and 1.7 min (768 k-points) on 16 vCPUs (AMD EPYC).", "r²SCAN+U single point (20 atoms, 405 k-points, spin-polarised): 84 s on 16 vCPUs (AMD EPYC).", "Together these used 63 vCPU-minutes."]}}